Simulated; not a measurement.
{"formula": "NbZn2", "space_group": "P6_3/mmc", "property": "optical response and colour of a metal", "method": {"name": "r²SCAN", "program": "dft", "known_error": "In our tests on 21 metals, its reflectance near 633 nm missed the measured one by 4 percentage points in the median, but by 19 to 28 in copper, TiN and AuAl₂, and in an earlier test by 38 in VN."}, "notes": ["The spectrum is that of independent particles, without local fields or spin–orbit coupling. The free electrons' damping isn't calculated, but taken as 0.1 eV. The transitions between bands are smeared by 0.1 eV, and their lifetimes, which would smooth peaks and dips, are left out.", "A reflectance is a flat surface's at normal incidence, and the colour is that of its mirror reflection in daylight. They and ε are means over polarisations. The film is free-standing and has that mean ε, and the sunlight is AM1.5G. The sphere is far smaller than the wavelength, and a value for a range is a mean over photon energy.", "The lowest plasmon is taken as the first energy at which ε₁ rises through zero with an ε₂ under 2, or under 5 if that zero is sharp. The strongest peak of energy loss can lie far higher. Over 8 eV ε₁ often grazes zero, so the plasmon can be many eV wide, and another zero could have counted. Its energy hasn't been tested against measurement."], "structure": {"cell": {"a": 5.018, "c": 16.219}, "sites": [["Nb", "4e", 0, 0, 0.0909], ["Nb", "4f", "1/3", "2/3", 0.1568], ["Zn", "4f", "1/3", "2/3", 0.6268], ["Zn", "6g", 0.5, 0, 0], ["Zn", "6h", 0.8393, 0.6786, 0.25]], "relaxed_in": "r²SCAN", "starting_structure": "a measured one from the Crystallography Open Database"}, "values": {"unscreened_plasma_energy_of_free_electrons_eV": 2.5, "polarisation_of_plasmon_and_onset": "none, as they are those of the mean ε", "lowest_plasmon_eV": 15.9, "interband_onset_eV": null, "reflectance_percent": {"450 nm": 48, "550 nm": 54, "633 nm": 55, "650 nm": 56}, "permittivity_at_633_nm": {"ε1": -0.82, "ε2": 20}, "interband_ε2": {"0.5 eV": 71, "0.75 eV": 52, "1 eV": 48, "1.25 eV": 40, "1.5 eV": 33, "2 eV": 20, "3 eV": 15, "5 eV": 6.7}, "plasmonic_quality_−ε1/ε2_at_633_nm": 0.04, "colour_CIELAB": {"L*": 78, "a*": 0, "b*": 4, "C*": 4}, "sunlight_absorbed_by_an_opaque_piece_percent": 41, "daylight_through_a_10_nm_film_percent": 23, "width_of_hyperbolic_range_eV": 0.0, "absorption_of_a_small_sphere_in_water_um2_per_um3": {"400 to 700 nm": 15, "700 to 1350 nm": 4.1}, "mean_interband_ε2_from_800_to_2500_nm": 48}, "ground_state": {"method": "r²SCAN", "program": "dft", "energy_above_hull_meV_per_atom": 0, "magnetic_order": "none"}, "notes_on_the_results": {"notes": ["The mean ε₁ first rises through zero at 0.27 eV, but with an ε₂ of 105 that is too damped to count as a plasmon. The lowest zero that is sharp, or has little loss, is the plasmon at 15.90 eV.", "Up to 8 eV, the mean ε₂ of the transitions between bands has a local peak of 14 at 6.3 eV. It is already over 1 at 0.3 eV, the lowest energy that is looked at, so no onset is given. A clear window, in which it stays under 1 just above the plasmon, is looked for only where the plasmon lies under 5 eV.", "Between 0.5 and 5 eV, a small sphere of it in water absorbs with its most prominent peak at 4.69 eV, where its cross-section for each volume is 56 μm² per μm³ and ε is −0.38 + 7.1i for the polarisation that absorbs most. The sphere's plasmon needs ε₁ near −3.5 and a small ε₂.", "From 0.62 eV to 1.48 eV, ε₁ is negative for one polarisation and positive for another, and that is the widest of several such stretches. But to count as hyperbolic it has to be larger in size than ε₂ in both, and no such range is 0.05 eV wide. Within that stretch it comes nearest at 1.09 eV, where ε is 15 + 45i across c and −16 + 48i along c."]}, "run_times": {"this_property": ["r²SCAN single point with independent-particle optics (24 atoms, 243 k-points, 148 empty bands): 56 min on 16 vCPUs (AMD EPYC)."]}}